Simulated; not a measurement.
{"formula": "BaCuScTe2S", "space_group": "Cmcm", "property": "relaxed structure and formation energy", "method": {"name": "r²SCAN+rVV10", "program": "dft", "known_error": "On compounds with a large volume per atom in our tests, it missed measured formation enthalpies by 0.06 eV per atom and volumes by 1.7% on average. Its competing phases and elements may have used any of our builds. Put on one zero, their energies agreed within 0.13 meV per atom in nine of ten, but about one magnetic run in fifty ended in another state."}, "notes": ["A learned potential took the relaxation's first steps, and DFT finished it. No distortion of lower symmetry was looked for, except any that an order of spins or orbitals brings, so the crystal may be unstable against one.", "The values with spin–orbit coupling rest on a further run, with no atom moved. All the others leave it out.", "The hull is built from a list of measured and predicted phases of these elements, in the same method. Most of those were relaxed by a learned potential and then loosely by DFT, which in a few left the potential's cell as it was.", "In our tests the cohesive energies of 22 transition metals missed by 0.4 eV per atom on average, and a compound carries its elements' errors in proportion.", "Our list of phases has no other structure of this formula, so none was compared.", "r²SCAN+rVV10 puts Cu's and Ag's filled d levels too high, so such a compound's gap is typically 0.6 to 1.1 eV too narrow, and can close.", "With spin–orbit coupling a gap in r²SCAN+rVV10 is usually too narrow, so it needn't be nearer the real one than the gap without."], "caution": "Some of these results are doubtful; see the notes after them.", "values": {"formation_energy_eV_per_atom": -1.528, "energy_above_hull_meV_per_atom": 24, "cohesive_energy_eV_per_atom": 4.64, "band_gap_eV": 0.51, "gap_is_direct": false, "least_direct_gap_eV": 0.92, "density_g_per_cm3": 5.68, "volume_Å3_per_atom": 25.96, "magnetic_order": "none", "formation_energy_with_spin_orbit_eV_per_atom": -1.522, "band_gap_with_spin_orbit_eV": 0.41, "least_direct_gap_with_spin_orbit_eV": 0.82, "dimensions_of_bonding": 3, "is_polar": false, "nearest_neighbours_Å": {"Cu–S": 2.36, "Cu–Te": 2.6, "Sc–S": 2.72, "Ba–S": 3.21}, "neighbours": {"Ba": "2 S at 3.21 Å and 6 Te (2 at 3.43 and 4 at 3.52 Å)", "Cu": "2 S at 2.36 Å (123° apart) and 2 Te at 2.60 Å [CuS₂Te₂ tetrahedron, angles 101 to 123°]", "Sc": "2 S at 2.72 Å and 4 Te at 2.91 Å [ScS₂Te₄ octahedron]", "Te": "1 Cu at 2.60 Å, 2 Sc at 2.91 Å and 3 Ba (1 at 3.43 and 2 at 3.52 Å)", "S": "2 Cu at 2.36 Å (123° apart), 2 Sc at 2.72 Å and 2 Ba at 3.21 Å"}, "shortest_distances_of_other_pairs_Å": {"Cu–Sc": 3.33, "Ba–Cu": 3.58}, "lowest_mixture_of_other_formulas": [{"formula": "BaCuScTe3", "space_group": "Cmcm", "share_of_atoms": 0.5, "formation_energy_eV_per_atom": -1.368, "structure_is_from": "OQMD"}, {"formula": "BaSc2S4", "space_group": "Pnma", "share_of_atoms": 0.292, "formation_energy_eV_per_atom": -2.345, "structure_is_by_analogy": true}, {"formula": "Cu7Te4", "space_group": "P-3m1", "share_of_atoms": 0.115, "formation_energy_eV_per_atom": -0.071, "structure_is_from": "OQMD"}, {"formula": "BaTe", "space_group": "Fm-3m", "share_of_atoms": 0.083, "formation_energy_eV_per_atom": -2.114, "structure_is_from": "the Materials Project"}, {"formula": "Cu", "share_of_atoms": 0.01}], "energy_above_that_mixture_meV_per_atom": 24}, "structure": {"cell": {"a": 4.144, "b": 14.528, "c": 10.348}, "sites": [["Ba", "4c", 0, 0.2747, 0.25], ["Cu", "4c", 0, 0.5209, 0.25], ["Sc", "4a", 0, 0, 0], ["Te", "8f", 0, 0.3647, 0.5562], ["S", "4c", 0, 0.9433, 0.25]], "relaxed_in": "r²SCAN+rVV10", "before_relaxation": {"source": "a calculated one from the Open Quantum Materials Database", "space_group": "Cmcm", "cell": {"a": 4.161, "b": 14.716, "c": 10.417}, "sites": [["Ba", "4c", 0, 0.2735, 0.25], ["Cu", "4c", 0, 0.5206, 0.25], ["Sc", "4a", 0, 0, 0], ["Te", "8f", 0, 0.3651, 0.5556], ["S", "4c", 0, 0.9426, 0.25]]}}, "notes_on_the_results": {"notes": ["With a gap as narrow as this crystal's, r²SCAN+rVV10 can put the wrong valley lowest, as it does in Ge.", "Through its 6 Te and 2 S, Ba shares faces with 2 Ba, edges with 4 Ba, 3 Cu and 6 Sc, and corners with 4 Cu and 4 Sc. Through its 2 Te and 2 S, Cu shares edges with 3 Ba and 4 Sc, and corners with 4 Ba and 2 Cu (Cu–S–Cu 123°). Through its 4 Te and 2 S, Sc shares edges with 6 Ba, 4 Cu and 2 Sc, and corners with 4 Ba and 2 Sc (Sc–S–Sc 145°).", "The formation energy is relative to bcc Ba, fcc Cu, hcp Sc (ferromagnetic in r²SCAN+rVV10, unlike the real metal; the moments lower that metal by about 40 meV per Sc atom), trigonal Te and orthorhombic S₈.", "No moments survive from a start with parallel spins.", "The band gap is indirect, from Γ to the zone-boundary point k = (0, 1, 0). The least direct gap lies at the zone-boundary point k = (0, 1, 0). Here k is in the reciprocal axes of the conventional cell."]}, "run_times": {"relaxation_and_ground_state": ["The learned potential PET-MAD, first guess at the structure, which DFT may not use (12 atoms): 18 s on 4 vCPUs (Intel Xeon).", "r²SCAN+rVV10 single point, 3 runs (12 atoms): from 15 s (48 k-points) to 24 s (48 k-points, spin-polarised) on 4 vCPUs (AMD EPYC), summing to 58 s.", "r²SCAN+rVV10 single point (12 atoms, 192 k-points): 12 s on 16 vCPUs (AMD EPYC).", "r²SCAN+rVV10 relaxation (12 atoms, 81 k-points, 7 steps): 10 s on 16 vCPUs (AMD EPYC).", "r²SCAN+rVV10 single point with band energies (12 atoms, 96 k-points, bands at 99 k-points): 16 s on 16 vCPUs (AMD EPYC).", "r²SCAN+rVV10 single point with band energies (12 atoms, 96 k-points, bands at 8 k-points): 16 s on 4 vCPUs (AMD EPYC).", "r²SCAN+rVV10+SOC single point with band energies, 2 runs (12 atoms, 48 k-points): 15 s (bands at 10 k-points) and 23 s (with a search for the band edges over many further k-points) on 16 vCPUs (AMD EPYC).", "Together these used 26 vCPU-minutes."]}}